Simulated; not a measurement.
{"formula": "Li2BeGeSe4", "space_group": "I-4", "property": "elastic stiffness", "method": {"name": "r²SCAN, from the stresses under strains of about 1% with the atoms relaxed, at 0 K", "program": "dft", "known_error": "In our tests of r²SCAN on semiconductors and insulators without moments, the bulk modulus was typically 6% from the measured one (167 crystals), and the shear modulus 4%, mostly too high (57)."}, "notes": ["The constants are the independent ones, in Voigt's notation, with x along a and y in the plane of a and b.", "The first three moduli are a polycrystal's, as Hill's means of Reuss's and Voigt's bounds, and they give the sound speeds and the Debye temperature. The hydrostatic bulk modulus is a single crystal's, in the limit of zero pressure. The minimum conductivity is Cahill's estimate of what vibrations alone would carry in the same solid fully disordered, at high temperature, and isn't the crystal's.", "An elastically stable crystal can still have unstable vibrations.", "The remaining notes are on the crystal's structure and ground state.", "The gap in r²SCAN is typically 20 to 30% too narrow, by our tests."], "values": {"bulk_modulus_GPa": 42.2, "shear_modulus_GPa": 21.4, "young_modulus_GPa": 55.0, "poisson_ratio": 0.28, "elastically_stable": true, "elastic_constants_GPa": {"C11": 65.1, "C12": 23.6, "C13": 36.6, "C33": 56.5, "C44": 33.4, "C66": 22.2, "C16": -0.9}, "density_g_per_cm3": 3.95, "hydrostatic_bulk_modulus_GPa": 42.2, "bulk_modulus_bounds_GPa": [42.2, 42.2], "shear_modulus_bounds_GPa": [19.0, 23.8], "universal_anisotropy_index": 1.2, "bulk_over_shear_modulus": 1.97, "young_moduli_along_x_y_z_GPa": [41.4, 41.4, 26.3], "linear_compressibilities_along_x_y_z_per_TPa": [8.53, 8.53, 6.65], "longitudinal_sound_speed_km_per_s": 4.24, "transverse_sound_speed_km_per_s": 2.33, "mean_sound_speed_km_per_s": 2.6, "debye_temperature_K": 277, "minimum_lattice_thermal_conductivity_W_per_m_K": 0.64}, "structure": {"cell": {"a": 5.821, "c": 10.22}, "sites": [["Li", "2a", 0, 0, 0], ["Li", "2c", 0, 0.5, 0.25], ["Be", "2b", 0, 0, 0.5], ["Ge", "2d", 0, 0.5, 0.75], ["Se", "8g", 0.2148, 0.2436, 0.6176]], "relaxed_in": "r²SCAN", "starting_structure": "a calculated one, made by putting other elements into a structure from the Materials Project or the Crystallography Open Database and relaxing it with the learned potential PET-OMat"}, "ground_state": {"method": "r²SCAN", "program": "dft", "energy_above_hull_meV_per_atom": 0, "magnetic_order": "none"}, "run_times": {"this_property": ["r²SCAN relaxation in a fixed cell for the elastic constants, 5 runs (8 atoms, 5×5×5 k-mesh): from 11 s (1 step) to 72 s (6 steps) on 4 vCPUs, summing to 2.8 min."]}}